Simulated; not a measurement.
{"formula": "Li2Ba2UO6", "space_group": "R-3m", "property": "band gap", "method": {"name": "HSE06, without phonons or spin–orbit coupling, but for the values that name the coupling", "program": "dft", "known_error": "In our three tests on gaps that end in an empty f level, HSE06 without spin–orbit coupling lay 0 to 1.1 eV above the measured optical gap."}, "notes": ["HSE06's band edges were sought on its k-mesh, at points where the ground state's bands lie at or near their edges, and where its own levels pointed to a narrower gap. So a place that symmetry doesn't fix is usually taken from those bands, and is only rough.", "The change that spin–orbit coupling makes to the gap is from HSE06 made self-consistent with it.", "Coordinates of k are in the reciprocal axes of the conventional cell."], "structure": {"cell": {"a": 5.937, "c": 16.151}, "sites": [["Li", "6c", 0, 0, 0.425], ["Ba", "6c", 0, 0, 0.225], ["U", "3a", 0, 0, 0], ["O", "18h", 0.1584, 0.8416, 0.0801]], "relaxed_in": "r²SCAN", "starting_structure": "a calculated one from the Alexandria database"}, "values": {"band_gap_eV": 4.19, "gap_type": "indirect, but nearly direct", "valence_top_at": "near k = (0.29, 0.29, 0)", "conduction_bottom_at": "zone-boundary point k = (0.5, 0, 0.5)", "least_direct_gap_eV": 4.2, "least_direct_gap_at": "near k = (0.29, 0.29, 0)", "band_gap_with_spin_orbit_eV": 3.82, "gap_type_with_spin_orbit": "direct, or nearly so", "least_direct_gap_with_spin_orbit_eV": 3.82}, "ground_state": {"method": "r²SCAN", "program": "dft", "energy_above_hull_meV_per_atom": 35, "band_gap_eV": 2.49, "band_gap_with_spin_orbit_eV": 2.15, "magnetic_order": "none"}, "run_times": {"this_property": ["HSE06 single point with band energies, 2 runs (11 atoms, bands at 2 k-points): 25 s (25 k-points) and 35 s (4×4×4 k-mesh) on 16 vCPUs (Intel Xeon).", "HSE06+SOC single point with band energies (11 atoms, 25 k-points, bands at 2 k-points): 2.0 min on 16 vCPUs (Intel Xeon).", "Together these used 49 vCPU-minutes."]}}